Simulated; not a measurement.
{"formula": "ZrNbSe4", "space_group": "P2/m", "property": "orbital make-up of the electronic states", "method": {"name": "r²SCAN+rVV10, with Löwdin's projections of the states", "program": "our DFT code", "known_error": "In our tests on 61 crystals, our DFT code and VASP agreed within 0.05 eV on a centre and 1 point on a share nine times in ten, but another choice of orbitals often changes a share by 10 to 60% of itself, and typically moves a centre by 0.1 eV, or by 0.3 for an early metal's d and 0.7 for a metal's p."}, "notes": ["Our DFT code projects the states on free atoms' orbitals, made orthogonal by Löwdin's method, and our own script averages over energy, so counts and shares are approximate.", "A shell's centre is the mean energy of the middle 80% of its filled states, over all its element's atoms, and its marks are the means around their 10% and 90% points. Its count includes its share of the bonds, so a formally empty shell has one too.", "Energies are from the Fermi level, and states are counted down to −17 eV. A shell may have gaps between its marks, so its centre is a mean and needn't be a level. Weight in a distant band can pull a mark far out, and the centre too.", "Densities of states are of both spins, and are converged to about 5%, except beside narrow peaks and in dips. Those at the Fermi level are averaged over about 0.1 eV, so beside a steep edge they take in its tail.", "The rest of the states lies in shells that aren't named, such as most elements' outer s, or in no orbital, as between the atoms. Most metals' empty p shells aren't projected on, so their neighbours' counts and shares take in part of that weight.", "These states are calculated without spin–orbit coupling, which would split Se 4p."], "structure": {"cell": {"a": 6.306, "b": 3.622, "c": 6.208, "beta": 89.84}, "sites": [["Zr", "1a", 0, 0, 0], ["Nb", "1e", 0.5, 0.5, 0], ["Se", "2m", 0.3409, 0, 0.7416], ["Se", "2n", 0.1747, 0.5, 0.2619]], "relaxed_in": "r²SCAN+rVV10", "starting_structure": "a calculated one, made by putting other elements into a structure from the Materials Project or the Crystallography Open Database and relaxing it with the learned potential PET-OMat"}, "values": {"filled_shells": {"Zr 4d": {"electrons_per_atom": 2.8, "centre_eV": null, "lower_mark_eV": null, "upper_mark_eV": -1.3}, "Nb 4d": {"electrons_per_atom": 4.0, "centre_eV": null, "lower_mark_eV": null, "upper_mark_eV": -0.6}, "Se 4p": {"electrons_per_atom": 4.4, "centre_eV": -3.28, "lower_mark_eV": -5.0, "upper_mark_eV": -1.6}}, "states_at_the_fermi_level_per_eV_per_atom": 0.41, "mean_states_per_eV_per_atom_in_ranges_from_the_fermi_level": {"−1.5 to 0 eV": 0.26, "−0.3 to 0 eV": 0.38, "0 to 0.3 eV": 0.52, "0 to 1.5 eV": 0.61}, "shares_at_the_fermi_level_percent": {"Nb 4d": 51, "Se 4p": 26, "Zr 4d": 18, "the rest": 4}, "states_at_the_fermi_level_per_eV_per_atom_of_its_element": {"Zr 4d": 0.45, "Nb 4d": 1.25, "Se 4p": 0.16}}, "ground_state": {"method": "r²SCAN+rVV10", "program": "our DFT code", "energy_above_hull_meV_per_atom": 59, "magnetic_order": "none"}, "notes_on_the_results": {"notes": ["Part of Zr 4d lies far down, among the s bands, which pull its lower mark down to −9.6 eV, and can pull its centre too, which comes out at −3.55 eV, so neither is given as a value.", "Part of Nb 4d lies far down, among the s bands, which pull its lower mark down to −8.4 eV, and can pull its centre too, which comes out at −3.43 eV, so neither is given as a value.", "Within 1.5 eV of the Fermi level the density of states, per eV and atom and averaged over about 0.1 eV, is highest (0.81) at +0.50 eV. Within 1.5 eV of the Fermi level it is lowest (0.10) at −0.65 eV."]}, "run_times": {"this_property": ["Our DFT code, r²SCAN+rVV10 single point with density of states (6 atoms, 360 k-points, 2,178-point k-mesh for the density of states): 39 s on 16 vCPUs (Intel Xeon)."]}}